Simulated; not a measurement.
{"formula": "CaPt3B", "space_group": "P-6m2", "property": "relaxed structure and formation energy", "method": {"name": "r²SCAN", "program": "our DFT code", "known_error": "On alloys and other crystals with few anions or none in our tests, it missed measured formation enthalpies by 0.05 eV per atom and volumes by 1.5% on average. Its competing phases and elements may have used any of our builds. Put on one zero, their energies agreed within 0.13 meV per atom in nine of ten, but about one magnetic run in fifty ended in another state."}, "notes": ["A learned potential took the relaxation's first steps, and DFT finished it. No distortion of lower symmetry was looked for, except any that an order of spins or orbitals brings, so the crystal may be unstable against one.", "The values with spin–orbit coupling rest on a further run, with no atom moved. All the others leave it out. In our tests on six compounds, our DFT code and VASP differed by 0.01 eV per atom on average in the coupling's effect on the formation energy.", "The hull is built from a list of measured and predicted phases of these elements, in the same method. Most of those were relaxed by a learned potential and then loosely by DFT, which in a few left the potential's cell as it was.", "In our tests the cohesive energies of 22 transition metals missed by 0.4 eV per atom on average, and a compound carries its elements' errors in proportion.", "The states at the Fermi level are averaged over about 0.1 eV.", "The formation energy is relative to fcc Ca, fcc Pt and α-rhombohedral B."], "values": {"formation_energy_eV_per_atom": -0.795, "energy_above_hull_meV_per_atom": 19, "cohesive_energy_eV_per_atom": 5.86, "band_gap_eV": 0.0, "states_at_fermi_level_per_eV_per_atom": 0.14, "unenhanced_sommerfeld_coefficient_mJ_per_K2_per_mol_of_atoms": 0.32, "density_g_per_cm3": 13.65, "volume_Å3_per_atom": 15.47, "magnetic_order": "none", "formation_energy_with_spin_orbit_eV_per_atom": -0.763, "band_gap_with_spin_orbit_eV": 0.0, "states_at_fermi_level_with_spin_orbit_per_eV_per_atom": 0.15, "dimensions_of_bonding": 3, "is_polar": false, "nearest_neighbours_Å": {"Pt–B": 2.19, "Ca–Ca": 3.0}, "neighbours": {"Ca": "2 Ca at 3.00 Å, 12 Pt at 3.11 Å and 3 B at 3.15 Å", "Pt": "2 B at 2.19 Å (86° apart), 6 Pt (2 at 2.68, 2 at 2.77 and 2 at 3.00 Å) and 4 Ca at 3.11 Å", "B": "6 Pt at 2.19 Å and 3 Ca at 3.15 Å"}, "lowest_mixture_of_other_formulas": [{"formula": "Ca3Pt7B2", "space_group": "R-3m", "share_of_atoms": 0.6, "formation_energy_eV_per_atom": -0.917, "structure_is_by_analogy": true}, {"formula": "Ca2Pt9B4", "space_group": "P-6m2", "share_of_atoms": 0.25, "formation_energy_eV_per_atom": -0.67, "structure_is_from": "our own calculations"}, {"formula": "CaPt6B2", "space_group": "P6/mmm", "share_of_atoms": 0.15, "formation_energy_eV_per_atom": -0.641, "structure_is_by_analogy": true}], "energy_above_that_mixture_meV_per_atom": 19}, "structure": {"cell": {"a": 5.455, "c": 3.002}, "sites": [["Ca", "1a", 0, 0, 0], ["Pt", "3k", 0.5028, 0.4972, 0.5], ["B", "1c", "1/3", "2/3", 0]], "relaxed_in": "r²SCAN", "before_relaxation": {"source": "a calculated one from the Open Quantum Materials Database", "space_group": "P-6m2", "cell": {"a": 5.494, "c": 3.017}, "sites": [["Ca", "1a", 0, 0, 0], ["Pt", "3k", 0.5028, 0.4972, 0.5], ["B", "1c", "1/3", "2/3", 0]]}}, "notes_on_the_results": {"notes": ["Another structure of this formula, one built by analogy with a form of CaPd₃B, in space group Pm-3m, lies 138 meV per atom above the crystal.", "The relaxed crystal is itself among the listed phases, one from OQMD.", "No lower state came from starting with parallel spins."]}, "run_times": {"relaxation_and_ground_state": ["The learned potential PET-MAD, first guess at the structure, which DFT may not use (5 atoms): 14 s on 4 vCPUs (Intel Xeon).", "Our DFT code, r²SCAN single point, 5 runs (5 atoms): from 6 s (588 k-points, light settings) to 11 s (200 k-points, spin-polarised) on 4 vCPUs, summing to 43 s.", "Our DFT code, r²SCAN relaxation (5 atoms, 637 k-points, 5 steps): 11 s on 4 vCPUs (AMD EPYC).", "Our DFT code, r²SCAN single point with band energies (5 atoms, 637 k-points, bands at 228 k-points): 13 s on 4 vCPUs (Intel Xeon).", "Our DFT code, r²SCAN single point with density of states (5 atoms, 270 k-points, 2,160-point k-mesh for the density of states): 14 s on 4 vCPUs (Intel Xeon).", "Our DFT code, r²SCAN+SOC single point with density of states (5 atoms, 270 k-points, 2,160-point k-mesh for the density of states): 10 s on 16 vCPUs (AMD EPYC).", "Together these used 9.0 vCPU-minutes."]}}